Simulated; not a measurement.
{"material": "amorphous Si₈₀B₂₀ oxide", "nominal_atomic_percent": {"B": 6.9, "O": 65.52, "Si": 27.59}, "how_its_cells_were_made": "The learned potential PET-MAD-S 1.6 cooled 6 melts of about 100 atoms (starting temperature 4300 to 4500 K) at 120 K/ps, with its pressure corrected to DFT's, to 45% of their starting temperature, and then to 300 K in a few ps. VASP, in r²SCAN+rVV10 without spin, then relaxed each glass's atoms and volume at 0 K. Springs kept the hot anions from pairing. So fast a quench leaves more disorder than a real glass has, and the composition may really crystallise or unmix.", "cell": "Number 2 of 6. One cell's values scatter about the glass's.", "atoms_in_the_cell": {"B": 8, "O": 66, "Si": 27}, "structure": {"method": "A learned potential's quench, last relaxed in r²SCAN+rVV10 by our DFT code.", "cubic_cell_side_angstrom": 11.306, "positions_angstrom": {"B": [[6.72, 5.93, 0.5], [4.63, 4.92, 6.77], [6.81, 2.06, 9.39], [1.0, 3.06, 9.74], [4.99, 10.57, 0.13], [10.76, 7.06, 1.74], [3.79, 8.8, 5.82], [8.52, 0.6, 8.62]], "O": [[0.83, 1.95, 8.95], [5.37, 11.28, 7.06], [7.13, 7.23, 0.4], [10.39, 5.53, 9.65], [6.26, 2.16, 8.14], [1.62, 4.16, 9.19], [11.08, 9.95, 0.81], [7.96, 0.37, 7.39], [2.92, 11.27, 8.26], [8.41, 9.59, 0.09], [3.21, 8.84, 9.37], [3.49, 4.31, 7.22], [4.98, 8.37, 6.33], [7.05, 6.68, 6.38], [7.78, 1.12, 9.66], [9.84, 3.11, 8.62], [0.93, 0.97, 1.16], [0.46, 3.12, 10.98], [1.71, 7.93, 7.45], [4.77, 11.13, 1.36], [10.29, 8.12, 10.29], [4.68, 5.77, 5.69], [2.98, 7.93, 5.15], [1.93, 2.73, 4.43], [9.93, 6.65, 5.11], [1.17, 6.11, 5.64], [0.67, 3.4, 2.21], [6.19, 3.66, 3.61], [9.68, 11.13, 5.17], [4.62, 9.7, 3.46], [5.78, 4.7, 7.49], [6.61, 1.81, 5.54], [11.03, 4.3, 4.51], [6.04, 7.62, 4.13], [1.16, 0.25, 5.11], [8.53, 2.55, 3.86], [1.27, 7.09, 9.91], [6.46, 2.93, 10.35], [8.68, 0.15, 2.77], [7.18, 10.1, 4.49], [9.85, 2.12, 1.39], [9.68, 7.85, 1.46], [10.86, 1.68, 6.61], [11.28, 7.14, 2.99], [3.38, 1.32, 6.04], [2.35, 10.16, 1.79], [7.73, 4.18, 5.77], [7.11, 5.08, 1.53], [4.3, 11.06, 10.38], [0.01, 6.33, 0.72], [7.32, 2.31, 1.68], [5.9, 5.47, 10.81], [10.89, 1.79, 3.94], [9.45, 9.0, 3.82], [1.71, 10.63, 10.55], [8.25, 5.14, 8.19], [5.06, 3.56, 1.09], [6.91, 9.1, 2.19], [0.38, 8.56, 5.19], [4.02, 3.87, 9.89], [10.62, 5.0, 7.05], [5.83, 9.53, 11.19], [3.35, 6.24, 8.82], [9.88, 0.5, 8.77], [3.27, 0.64, 3.47], [3.32, 10.04, 6.04]], "Si": [[7.25, 3.06, 4.7], [8.73, 10.44, 4.05], [3.72, 10.72, 2.53], [9.88, 8.97, 0.3], [2.39, 7.54, 8.87], [11.12, 6.72, 10.44], [8.65, 1.76, 2.42], [6.16, 9.15, 3.59], [5.68, 7.08, 5.61], [0.5, 3.12, 3.78], [6.42, 3.64, 1.99], [3.77, 0.02, 6.9], [6.55, 1.07, 6.97], [1.19, 10.74, 0.77], [7.07, 8.82, 0.63], [10.71, 1.78, 8.21], [2.43, 1.22, 4.74], [10.95, 0.82, 5.25], [10.53, 7.9, 4.26], [0.12, 2.38, 1.07], [5.31, 3.95, 10.82], [9.79, 4.71, 8.39], [10.98, 5.49, 5.58], [3.02, 10.43, 9.63], [1.56, 7.65, 5.86], [7.24, 5.17, 6.96], [3.11, 4.63, 8.78]]}}, "density": {"method": "The volume that VASP's r²SCAN+rVV10 gave after the learned potential's quench.", "known_error": "It was 4% from the measured density (root mean square) in 45 oxide glasses and dense films.", "g_per_cm3": 2.18}, "thermal_conductivity": {"method": "Calculated by the harmonic theory of Allen and Feldman, in r²SCAN+rVV10 without spin, by our plane-wave PAW DFT code. That relaxed the cell's atoms again at its volume, to 0.003 eV/Å, and found its force constants by perturbation theory, at 500 eV and Γ. They were interpolated to 4×4×4 wavevectors, with the long-ranged forces of the Born charges. A mode's diffusivity sums its couplings to the others by the heat flux, and we gave that sum's delta function a Gaussian's standard deviation of 1.6 meV, which is four spacings of the lower half of the modes. The modes have Bose–Einstein statistics, and the structure is frozen at every temperature. Anharmonicity, the long free paths of sound waves, any electrons' heat and a film's interfaces are left out.", "known_error": "It usually reads low, and it failed its check on films. For about 55 bulk oxide glasses at room temperature, it gave a median 0.8 of the measured value, and 0.65 to 1.1 for eight in ten. About a quarter of those were measured as diffusivities, which we multiplied by our own heat capacities. For 19 oxide and nitride films the median was 0.8 too, but that range was 0.5 to 1.6, and it predicted the changes between one laboratory's films no better than assuming none. In–Zn and In–Ga–Zn oxides read 0.45 to 0.75, and no oxide of Hf or Zr could be checked. Other temperatures are nearly unchecked, and the cold values can be much lower still, as Si₃N₄'s was at 100 K.", "at_300_k_w_per_m_k": 0.819, "along_x_y_and_z_at_300_k_w_per_m_k": [0.778, 0.781, 0.898], "by_temperature_w_per_m_k": {"100 K": 0.408, "150 K": 0.562, "200 K": 0.673, "250 K": 0.756, "300 K": 0.819, "400 K": 0.908, "500 K": 0.965, "600 K": 1.0}}, "dielectric_response": {"method": "Perturbation theory in r²SCAN+rVV10 by our DFT code, on a shifted 2×2×2 mesh, with the ions' part from the harmonic modes at Γ. One soft mode can dominate that part in a cell.", "known_error": "These weren't themselves checked against measurements. In 356 oxide cells both constants were a median 2% above those of a method in VASP, whose static constant erred by about 25% against measured oxides. That one was 1.6 to 1.8 times too high for five of nine films with much La or Zr, and only 0.4 to 0.6 of the four highest measured constants, those of Nb₂O₅, SrTa₂O₆, LaLuO₃ and a bismuth borate.", "electronic_dielectric_constant": 2.15, "static_dielectric_constant": 3.69, "mean_born_charges_e": {"B": 2.14, "O": -1.57, "Si": 3.21}}, "run_times": ["r²SCAN+rVV10 relaxation, perturbation theory with a field and Allen–Feldman sums in our DFT code (101 atoms): 402 s on 16 vCPUs (AMD EPYC)."]}